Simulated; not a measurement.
{"formula": "V4MnFe", "space_group": "C2/m", "property": "orbital make-up of the electronic states", "method": {"name": "r²SCAN, with Löwdin's projections of the states", "program": "our DFT code", "known_error": "In our tests on 61 crystals, our DFT code and VASP agreed within 0.05 eV on a centre and 1 point on a share nine times in ten, but another choice of orbitals often changes a share by 10 to 60% of itself, and typically moves a centre by 0.1 eV, or by 0.3 for an early metal's d and 0.7 for a metal's p."}, "notes": ["Our DFT code projects the states on free atoms' orbitals, made orthogonal by Löwdin's method, and our own script averages over energy, so counts and shares are approximate.", "A shell's centre is the mean energy of the middle 80% of its filled states, over all its element's atoms, and its marks are the means around their 10% and 90% points. Its count includes its share of the bonds, so a formally empty shell has one too.", "Energies are from the Fermi level, and states are counted down to −12 eV, or −17 for V 3d. A shell may have gaps between its marks, so its centre is a mean and needn't be a level. Weight in a distant band can pull a mark far out, and the centre too.", "Densities of states are of both spins, and are converged to about 5%, except beside narrow peaks and in dips. Those at the Fermi level are averaged over about 0.1 eV, so beside a steep edge they take in its tail.", "The rest of the states lies in shells that aren't named, such as most elements' outer s, or in no orbital, as between the atoms. Most metals' empty p shells aren't projected on, so their neighbours' counts and shares take in part of that weight.", "The remaining notes are on the crystal's structure and ground state.", "r²SCAN puts the magnetic metals Cr, Fe and Co too low in energy beside many of their compounds, so one that has been made can seem unstable, most of all where that element is among its competing phases.", "r²SCAN can give a metal moments that are too large, or that the real one lacks, and can choose the wrong order."], "structure": {"cell": {"a": 9.332, "b": 2.938, "c": 5.901, "beta": 108.44}, "sites": [["V", "4i", 0.3355, 0, 0.6681], ["V", "4i", 0.3364, 0, 0.1678], ["Mn", "2a", 0, 0, 0], ["Fe", "2c", 0, 0, 0.5]], "relaxed_in": "r²SCAN", "starting_structure": "a calculated one from the Alexandria database"}, "values": {"filled_shells": {"V 3d": {"electrons_per_atom": 4.0, "centre_eV": -1.77, "lower_mark_eV": -3.6, "upper_mark_eV": -0.5}, "Mn 3d": {"electrons_per_atom": 5.9, "centre_eV": -2.24, "lower_mark_eV": -3.6, "upper_mark_eV": -0.8}, "Fe 3d": {"electrons_per_atom": 6.8, "centre_eV": -2.69, "lower_mark_eV": -4.0, "upper_mark_eV": -1.1}}, "states_at_the_fermi_level_per_eV_per_atom": 0.59, "mean_states_per_eV_per_atom_in_ranges_from_the_fermi_level": {"−1.5 to 0 eV": 1.27, "−0.3 to 0 eV": 0.58, "0 to 0.3 eV": 0.69, "0 to 1.5 eV": 0.98}, "shares_at_the_fermi_level_percent": {"V 3d": 69, "Mn 3d": 9, "Fe 3d": 7, "the rest": 15}, "states_at_the_fermi_level_per_eV_per_atom_of_its_element": {"V 3d": 0.61, "Mn 3d": 0.3, "Fe 3d": 0.24}}, "ground_state": {"method": "r²SCAN", "program": "our DFT code", "energy_above_hull_meV_per_atom": 14, "magnetic_order": "antiferromagnetic"}, "notes_on_the_results": {"notes": ["Within 1.5 eV of the Fermi level the density of states, per eV and atom and averaged over about 0.1 eV, is highest (1.81) at +1.30 eV. Within 1.5 eV of the Fermi level it is lowest (0.52) at +0.45 eV."]}, "run_times": {"this_property": ["Our DFT code, r²SCAN single point with density of states (12 atoms, 336 k-points, 2,112-point k-mesh for the density of states, spin-polarised): 2.2 min on 16 vCPUs (AMD EPYC)."]}}